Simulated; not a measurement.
{"formula": "LuBi2O4Br", "space_group": "P4/mmm", "property": "effective masses", "method": {"name": "r²SCAN without spin–orbit coupling or phonons, as the bare bands' conductivity masses, averaged over each edge's carriers at 300 K", "program": "The DFT code and BoltzTraP2 26.3.1", "known_error": "Without spin–orbit coupling, masses in compounds of Tl, Pb, Bi, Po or At can be far off, and in our tests on two lead chalcogenides were about four times the measured ones or more."}, "notes": ["A carrier's mass is the harmonic mean over directions.", "The distance to the next band is the least at one k-point, among the states within 0.1 eV of the edge.", "Spin–orbit coupling on its heavy atoms can change the masses markedly.", "r²SCAN puts lutetium's filled 4f level too high, so it may form the valence top here or mix into it, where a real crystal's doesn't.", "The remaining notes are on the crystal's structure and ground state.", "The gap in r²SCAN is typically 20 to 30% too narrow, by our tests.", "With spin–orbit coupling a gap in r²SCAN is usually too narrow, so it needn't be nearer the real one than the gap without."], "structure": {"cell": {"a": 3.848, "c": 9.24}, "sites": [["Lu", "1a", 0, 0, 0], ["Bi", "2h", 0.5, 0.5, 0.2662], ["O", "4i", 0, 0.5, 0.1453], ["Br", "1b", 0, 0, 0.5]], "relaxed_in": "r²SCAN", "starting_structure": "a measured one from the Crystallography Open Database"}, "values": {"electron_mass_mₑ": 0.27, "electron_masses_by_direction_mₑ": {"in the ab plane": 0.22, "along c": 0.45}, "electron_density_of_states_mass_mₑ": 0.28, "effective_density_of_conduction_states_at_300_K_per_cm3": 3.6e+18, "conduction_bottom_at": "Γ", "distance_to_the_next_conduction_band_eV": 2.05, "hole_mass_mₑ": 1.0, "hole_masses_by_direction_mₑ": {"in the ab plane": 1.1, "along c": 0.94}, "hole_density_of_states_mass_mₑ": 2.2, "effective_density_of_valence_states_at_300_K_per_cm3": 8.4e+19, "valence_top_at": "R", "distance_to_the_next_valence_band_eV": 0.71}, "ground_state": {"method": "r²SCAN", "program": "dft", "energy_above_hull_meV_per_atom": 0, "magnetic_order": "none"}, "run_times": {"this_property": ["r²SCAN single point with band energies, 2 runs (8 atoms, 72 k-points): 9 s (bands at 50 k-points) and 10 s (bands at 60 k-points) on 4 vCPUs (AMD EPYC).", "r²SCAN single point with band energies, 4 runs (8 atoms, 72 k-points): from 8 s (bands at 263 k-points) to 10 s (bands at 320 k-points) on 16 vCPUs (AMD EPYC), summing to 35 s.", "BoltzTraP2, band interpolation and Boltzmann transport (8 atoms, 3 bands, 585 irreducible k-points): 17 s on 4 vCPUs (Intel Xeon).", "Together these used 12 vCPU-minutes."]}}